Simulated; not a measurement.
{"film": "amorphous In–Ga–Zn oxide (In:Ga:Zn = 4:2:3)", "defect": "an oxygen vacancy", "method": "Plane-wave PAW DFT in VASP 6.6.1, with the potentials In_d, Ga_d_GW, Zn, O and H, at 450 eV, in a periodic amorphous cell of about 72 metal atoms, made self-consistent at the one k-point (¼, ¼, ¼). Each run begins with a rough one in PBEsol, which in a charged cell gives a BRMIX warning, as it starts from neutral atoms. Every run is a single point at a structure that r²SCAN relaxed in our DFT code, in a cell that a learned potential had quenched. A defect's structure is a minimum from a search about one site. It needn't be the lowest there, nor its charge the stable one. The cell has one defect for about 100 O, and a uniform background cancels any charge. Its O are matched to the perfect film's by the least movement, which also names any vacant site, and a distance from the defect is from the nearest of that site and its H. The O K edge is the absorption of X-rays by one O's 1s electron, in the dipole approximation, as the mean of three polarisations. The cell is made self-consistent, without spin, with a whole 1s electron or half of one taken from that O and from the cell, in the meta-GGA r²SCAN or LAK. With that density held, the empty levels are found at four special k-points. A line's energy is its level, plus the cost in total energy of the whole hole in the same functional, plus one constant for each method, which puts crystalline ZnO's highest peak at 537.6 eV, the median of seven published spectra, which span 1.1 eV. Lines are Gaussians, 1 eV wide at half height, and there are no vibrations or excitations of a second electron. Everything is for 528 to 548 eV. The edge is where the cross-section first reaches 0.25 Mb, the mean energy is weighted by it, and a peak is a maximum that stands out by 3% of the highest. An initial-state shift is the depth of r²SCAN's 1s level with no hole, less the mean in the perfect cell. For that, the levels of the half of the atoms that lie furthest from the defect are aligned with the perfect cell's. The O is the hydroxyl's, or at a vacancy the one within 4 Å whose level the vacancy changes most, up or down. It's compared with the O at the same site of the perfect film. A film's spectrum would be the mean over all its O. In, Ga and Zn count as bonded to O within 2.65, 2.35 and 2.5 Å, and to H within 2.45, 2.2 and 2.25, and H to O within 1.3.", "film's_making": "The film is modelled by 6 cubic, periodic and stoichiometric cells of 168 atoms, with no surface and no hydrogen of their own. A learned potential cooled each from a melt, at 10 K/ps from 1,900 to 700 K, at no pressure. 2 more of this film's cells were dropped for beginning to crystallise. r²SCAN relaxed the cells to zero pressure, though a cube keeps a shear stress of about 1 GPa, and aged them: it put a vacancy (neutral, and +2) or a proton at each O, or a hydride beside each metal atom, relaxed, undid that and relaxed again, and kept any form that was over 0.04 eV lower with no O–O or metal–metal bond. A wider search can still find lower ones. A sputtered or ALD film isn't made so, and its structure may differ.", "known_errors": "At three sites in r²SCAN with a whole hole, a 3×3×3 mesh in place of the four k-points changed the cross-section by 1% on average, and moved the edge and peaks by at most 0.1 eV, though a faint peak can come or go. No larger cell was tried, and no second code has repeated a spectrum.", "lab_check": "Six measured peaks of crystalline β-Ga₂O₃, In₂O₃ and Mg(OH)₂ were compared with our nearest ones. On the scale that we had fixed beforehand, from the highest peaks of ZnO and MgO, r²SCAN's with a whole hole were 1.0 eV off on average, or 30% of the peaks' spacing, which misses our bar of 15%. That matched different peaks of MgO, so after seeing the spectra we set the scale here on ZnO alone. On it the miss is 0.5 eV (15%) with a whole hole in either functional, which is no fresh test. Half a hole does as well on the oxides, but gives no separate first peak in the hydroxide. The heights weren't checked, and we found no measured spectrum of a film like these or of a defect.", "series": "O K edges: oxygen vacancies in amorphous In–Ga–Zn oxide (In:Ga:Zn = 4:2:3)", "cell": {"name": "cell 5, site 72", "atoms_with_no_defect": "In32 Ga16 Zn24 O96", "side_Å": 12.91, "film's_density_g/cm³": 6.04}, "charge": "0", "metals_about_the_vacant_site_in_the_perfect_film": "In3", "atoms_within_4_Å_of_the_defect_or_described_below,_by_their_numbers_in_this_cell,_xyz_in_Å": "the vacant site: 0.00 0.00 0.00; In 1: -0.18 -1.09 0.99; In 12: 2.05 -0.09 -0.40; In 11: -0.66 2.35 -0.35; O 83: 1.42 2.00 -0.74; O 111: -1.71 -2.06 -0.13; O 138: -2.08 1.17 -1.33; O 100: -0.60 0.25 2.77; Zn 62: -2.35 -0.71 -1.44; O 116: 1.79 0.05 -2.61; O 120: 2.66 0.84 1.50; O 115: -0.05 2.85 1.63; O 124: 1.18 -2.00 2.36; Zn 67: -0.57 -2.90 -1.54; In 18: 1.17 1.55 2.74; O 130: -1.09 -1.46 -2.84; O 122: 3.10 -1.88 0.08; Ga 36: 0.35 -0.64 -3.58; In 4: 1.29 2.18 -2.84", "about_this_form": ["In r²SCAN this form's highest filled level lies 0.3 to 0.7 eV under the conduction edge. "], "O": "atom 83", "is": "the most changed O within 4 Å", "neighbours_(and_how_many_O_each_metal_has)": "In at 2.10 Å (5 O), In at 2.15 Å (5 O), In at 2.21 Å (5 O), In at 2.52 Å (6 O)", "from_the_defect_Å": 2.56, "in_the_perfect_film": "In at 2.09 Å (5 O), In at 2.21 Å (6 O), In at 2.27 Å (6 O), In at 2.28 Å (6 O)", "moved_from_there_Å": 0.28, "initial-state_shift_in_r²SCAN_eV": -0.35, "of_which_the_change_from_the_perfect_film_eV": 0.37, "absorption_in_the_perfect_film": {"cross-section_in_Mb_at_every_0.5_eV_from_528_eV": {"r²SCAN, whole hole": "0.00 0.00 0.00 0.01 0.04 0.09 0.18 0.33 0.54 0.71 0.76 0.72 0.66 0.65 0.64 0.63 0.64 0.67 0.69 0.75 0.76 0.70 0.66 0.71 0.81 0.76 0.65 0.55 0.44 0.34 0.29 0.29 0.31 0.34 0.35 0.35 0.34 0.33 0.33 0.31 0.29", "r²SCAN, half a hole": "0.00 0.00 0.01 0.03 0.08 0.14 0.25 0.40 0.58 0.71 0.76 0.74 0.73 0.72 0.69 0.71 0.75 0.75 0.78 0.85 0.84 0.79 0.81 0.93 1.01 0.97 0.88 0.72 0.54 0.42 0.38 0.38 0.41 0.41 0.41 0.41 0.40 0.40 0.37 0.35 0.33", "LAK, whole hole": "0.00 0.00 0.00 0.01 0.04 0.10 0.18 0.31 0.51 0.68 0.73 0.71 0.67 0.66 0.65 0.63 0.63 0.64 0.66 0.70 0.71 0.67 0.64 0.68 0.76 0.74 0.66 0.57 0.44 0.34 0.29 0.29 0.31 0.34 0.34 0.33 0.33 0.33 0.32 0.30 0.29"}, "peaks_in_eV_(and_Mb)": {"r²SCAN, whole hole": "533.0 (0.76), 537.8 (0.77), 540.1 (0.81), 545.2 (0.35)", "r²SCAN, half a hole": "533.0 (0.76), 537.7 (0.86), 540.0 (1.01), 545.1 (0.41)", "LAK, whole hole": "533.1 (0.74), 537.8 (0.72), 540.1 (0.77), 544.8 (0.35)"}, "edge_eV": {"r²SCAN, whole hole": 531.26, "r²SCAN, half a hole": 531.02, "LAK, whole hole": 531.29}, "mean_energy_eV": {"r²SCAN, whole hole": 538.41, "r²SCAN, half a hole": 538.57, "LAK, whole hole": 538.42}}, "absorption_with_the_defect": {"cross-section_in_Mb_at_every_0.5_eV_from_528_eV": {"r²SCAN, whole hole": "0.00 0.00 0.00 0.01 0.05 0.18 0.36 0.52 0.61 0.66 0.67 0.66 0.61 0.64 0.68 0.67 0.67 0.65 0.66 0.66 0.61 0.59 0.58 0.58 0.61 0.61 0.56 0.51 0.45 0.39 0.33 0.29 0.30 0.34 0.37 0.41 0.43 0.42 0.40 0.40 0.39", "r²SCAN, half a hole": "0.00 0.00 0.01 0.05 0.12 0.26 0.47 0.62 0.68 0.70 0.73 0.68 0.68 0.76 0.77 0.78 0.79 0.79 0.80 0.75 0.73 0.69 0.68 0.72 0.77 0.75 0.69 0.64 0.56 0.46 0.38 0.35 0.38 0.40 0.44 0.47 0.46 0.46 0.46 0.46 0.44", "LAK, whole hole": "0.00 0.00 0.00 0.01 0.06 0.20 0.36 0.49 0.57 0.63 0.67 0.66 0.61 0.64 0.68 0.66 0.65 0.64 0.64 0.61 0.56 0.55 0.55 0.55 0.58 0.60 0.56 0.52 0.46 0.38 0.32 0.29 0.30 0.34 0.38 0.41 0.42 0.41 0.40 0.40 0.39"}, "peaks_in_eV_(and_Mb)": {"r²SCAN, whole hole": "533.2 (0.68), 535.0 (0.68), 540.2 (0.62), 545.9 (0.43)", "r²SCAN, half a hole": "533.0 (0.73), 536.8 (0.80), 540.1 (0.77), 545.5 (0.47)", "LAK, whole hole": "533.2 (0.68), 535.0 (0.68), 540.3 (0.60), 545.9 (0.42)"}, "edge_eV": {"r²SCAN, whole hole": 530.71, "r²SCAN, half a hole": 530.46, "LAK, whole hole": 530.66}, "mean_energy_eV": {"r²SCAN, whole hole": 538.43, "r²SCAN, half a hole": 538.42, "LAK, whole hole": 538.44}}, "change_from_the_perfect_film_eV": {"edge": {"r²SCAN, whole hole": -0.56, "r²SCAN, half a hole": -0.56, "LAK, whole hole": -0.63}, "mean energy": {"r²SCAN, whole hole": 0.02, "r²SCAN, half a hole": -0.15, "LAK, whole hole": 0.02}}, "run_times": ["r²SCAN ground state, with core levels and field gradients, in VASP, 2 runs (167 to 168 atoms): 657 to 808 s each on 16 vCPUs (AMD EPYC).", "r²SCAN single point with a core hole, and its absorption at that density, in VASP, 2 runs (167 to 168 atoms): 2,311 to 2,448 s each on 16 vCPUs (AMD EPYC).", "r²SCAN single point with half a core hole, and its absorption at that density, in VASP, 2 runs (167 to 168 atoms): 2,411 to 2,448 s each on 16 vCPUs (AMD EPYC).", "LAK single point with a core hole, and its absorption at that density, in VASP, 2 runs (167 to 168 atoms): 1,916 to 2,972 s each on 16 vCPUs (AMD EPYC, Intel Xeon).", "LAK ground state, with core levels and field gradients, in VASP, 2 runs (167 to 168 atoms): 777 to 897 s each on 16 vCPUs (AMD EPYC, Intel Xeon)."]}